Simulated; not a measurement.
{"material": "amorphous Ta₈₅Si₁₅ oxide", "family": "optical oxide films and glasses", "design": {"base": "Ta", "second": "Si", "second_percent": 15, "third": null, "third_percent": 0, "fourth": null, "fourth_percent": 0}, "nominal_atomic_percent": {"O": 70.8, "Si": 4.38, "Ta": 24.82}, "method": "One cell of this glass, which learned potentials quenched from the melt and DFT then relaxed. One cell's values scatter about the glass's. Springs kept the hot anions from pairing. So fast a quench leaves more disorder than a real glass has, and the composition may really crystallise or unmix. VASP then calculated the cells in r²SCAN+rVV10 at one k-point, without spin. A cell counts as relaxed if no force is over 0.15 eV/Å. A learned potential proposes how the ions follow a strain or a field, and directions in which it slides are pinned. That can leave one cell's modulus a fifth too high. The moduli are Voigt's averages, an upper bound. Neighbours are counted within 1.32 times the cation's usual distance to its three nearest anions, and their means are over the cations. The mean bond length averages each kind of bond's median. The formation energy is from the elements' crystals and molecules, whose runs had their own cutoff and k-meshes, with no correction. The electrons' responses are plain r²SCAN's. The spectrum is of independent electrons on a finer mesh, with the empty bands raised by HSE06's shift. Tauc's line is fitted where α is 30,000 to 200,000 per cm, and no gap is given where it ends well below the cells' lowest transitions. The index is at 633 nm, from ε∞ in a finite field, with that spectrum's dispersion.", "check_against_measurements": {"summary": "Against measurements on dense films and bulk glasses of oxides and oxynitrides, this method's mean error, and its root-mean-square error in a change, were: density 1% low and 5% (45 cases); Young's modulus 18% low and 21% (29 cases); index 1% high and 3% (34 cases); dielectric constant κ 3% low and 37% (76 cases); Tauc gap 13% low and 23% (31 cases, and 1 with no value). Over amorphous materials of all sorts, they were 1% high and 2% for 50 bond lengths, and 1% high and 13% for 53 coordination numbers. No formation energy or thermal conductivity was compared.", "properties": {"density": {"bar": "met", "least_change_taken_as_resolved": "12%"}, "Young's modulus": {"bar": "missed, with an error in a change of 21% (23% among films), against a bar of 11% and 64% for predicting no change", "least_change_taken_as_resolved": "26%"}, "refractive index": {"bar": "missed, with an error in a change of 4.1% among films, against a bar of 3.5% and 19% for predicting no change", "least_change_taken_as_resolved": "7%"}, "dielectric constant κ": {"bar": "missed, with an error in a change of 37% (45% among films), against a bar of 15% and 90% for predicting no change", "least_change_taken_as_resolved": "57%"}, "Tauc gap": {"bar": "missed, with an error in a change of 23%, against a bar of 9% and 39% for predicting no change", "least_change_taken_as_resolved": "26%"}, "mean bond length": {"bar": "missed, with an error in a change of 2.7% among films, against a bar of 2% and 22% for predicting no change", "least_change_taken_as_resolved": "4%"}, "mean coordination number": {"bar": "missed, with an error in a change of 13% (15% among films), against a bar of 10% and 69% for predicting no change", "least_change_taken_as_resolved": "17%"}}}, "atoms_in_the_cell": {"O": 73, "Si": 4, "Ta": 26}, "density_g_per_cm3": 6.984, "youngs_modulus_gpa": 107.262, "mean_coordination": 5.333, "mean_bond_length_angstrom": 1.919, "formation_energy_ev_per_atom": -3.015, "bulk_modulus_gpa": 67.401, "shear_modulus_gpa": 43.434, "failures": [], "structure_from_the_learned_potential": {"cubic_cell_side_angstrom": 11.37, "positions_angstrom": {"O": [[1.585, 10.571, 7.52], [10.446, 3.638, 6.534], [1.748, 8.937, 2.938], [7.655, 4.621, 7.541], [3.837, 4.947, 3.864], [2.034, 3.342, 2.445], [11.151, 4.482, 0.433], [6.442, 8.903, 2.209], [10.67, 6.679, 10.315], [0.017, 1.177, 6.874], [7.702, 2.292, 8.751], [10.943, 9.768, 10.982], [6.347, 5.797, 5.14], [5.978, 9.879, 10.651], [9.468, 2.687, 2.034], [4.656, 4.838, 0.697], [3.406, 0.437, 9.701], [5.584, 3.94, 9.621], [6.018, 2.386, 4.589], [8.696, 7.749, 1.215], [2.032, 7.397, 8.332], [5.99, 11.214, 5.689], [4.138, 8.39, 3.734], [11.304, 3.93, 3.923], [3.537, 9.014, 9.918], [6.754, 11.162, 8.34], [4.863, 11.164, 3.337], [1.852, 5.529, 5.659], [0.616, 3.051, 9.537], [9.31, 5.458, 2.54], [0.668, 0.446, 9.68], [10.673, 9.319, 7.894], [10.894, 1.239, 4.242], [8.3, 0.468, 4.404], [8.025, 9.52, 6.697], [4.302, 6.244, 9.465], [9.939, 1.229, 0.053], [3.083, 2.947, 11.323], [1.914, 8.462, 6.002], [6.976, 4.346, 2.817], [10.899, 7.262, 5.812], [4.315, 0.712, 0.715], [5.95, 8.303, 8.453], [2.857, 10.672, 5.157], [1.877, 2.976, 5.238], [5.666, 7.445, 0.136], [7.098, 1.239, 2.093], [8.13, 7.575, 3.774], [3.9, 9.634, 1.301], [4.049, 9.564, 7.249], [7.311, 6.086, 9.867], [7.737, 3.444, 11.283], [6.019, 8.469, 5.625], [9.534, 4.477, 9.17], [0.056, 5.663, 7.959], [1.261, 6.106, 3.039], [0.223, 7.686, 1.255], [9.384, 0.235, 8.652], [3.182, 3.214, 8.918], [3.007, 7.169, 1.48], [5.519, 6.491, 2.858], [1.532, 1.21, 0.419], [1.976, 5.252, 10.204], [8.834, 9.886, 2.65], [8.964, 7.008, 7.417], [4.094, 6.909, 6.627], [10.279, 9.812, 5.12], [8.966, 5.205, 5.29], [8.591, 8.584, 10.171], [11.007, 11.113, 2.139], [4.591, 2.699, 2.434], [2.349, 0.423, 2.728], [7.601, 0.676, 10.694]], "Si": [[2.581, 9.845, 6.511], [7.872, 0.719, 9.076], [7.98, 8.544, 2.449], [1.554, 7.5, 2.183]], "Ta": [[11.314, 0.103, 0.374], [7.856, 5.697, 3.961], [3.875, 4.518, 10.233], [10.162, 8.053, 0.006], [6.397, 0.821, 3.957], [6.169, 9.957, 6.966], [7.455, 4.109, 9.379], [3.217, 10.211, 3.367], [10.514, 4.17, 2.17], [9.634, 8.577, 6.58], [1.131, 6.837, 6.692], [9.441, 5.137, 7.276], [0.175, 4.868, 9.89], [3.844, 7.776, 8.509], [6.88, 7.886, 10.07], [4.808, 7.894, 1.718], [4.995, 7.119, 5.02], [5.151, 4.491, 2.467], [4.313, 10.497, 10.931], [1.973, 4.526, 3.937], [11.211, 11.202, 8.137], [0.104, 2.504, 5.483], [8.164, 1.845, 0.715], [9.853, 11.033, 3.808], [2.217, 1.916, 9.899], [3.097, 1.795, 1.669]]}}, "structure_relaxed_by_dft": {"cubic_cell_side_angstrom": 11.248, "positions_angstrom": {"O": [[1.571, 10.323, 7.474], [10.267, 3.427, 6.614], [1.715, 8.707, 2.928], [7.517, 4.557, 7.432], [3.862, 5.212, 4.067], [1.29, 3.162, 2.289], [10.941, 4.367, 0.322], [6.353, 8.83, 2.248], [10.541, 6.625, 10.102], [0.013, 1.006, 6.733], [7.593, 2.262, 8.656], [10.875, 9.614, 10.771], [6.404, 5.709, 4.992], [5.956, 9.812, 10.641], [9.476, 2.597, 2.081], [4.703, 4.496, 0.994], [3.484, 0.51, 9.635], [5.563, 3.945, 9.708], [5.696, 2.682, 4.031], [8.531, 7.619, 1.165], [2.016, 7.327, 8.199], [5.868, 0.085, 5.678], [4.116, 8.233, 3.683], [11.233, 3.973, 4.135], [3.531, 8.996, 9.874], [6.639, 11.024, 8.297], [4.805, 11.078, 3.313], [1.826, 5.357, 5.544], [0.663, 3.037, 9.246], [9.54, 5.417, 2.584], [0.696, 0.449, 9.532], [10.51, 9.12, 7.698], [10.729, 1.289, 4.182], [8.097, 0.513, 4.298], [7.932, 9.526, 6.515], [4.251, 6.217, 9.539], [9.839, 1.29, 11.203], [2.864, 2.987, 0.052], [2.022, 8.287, 5.833], [7.12, 4.311, 2.717], [10.819, 7.176, 5.601], [4.218, 0.873, 0.874], [5.902, 8.266, 8.369], [2.835, 10.571, 5.096], [1.976, 2.785, 5.171], [5.675, 7.32, 0.153], [6.93, 1.274, 2.068], [8.182, 7.59, 3.761], [3.847, 9.561, 1.346], [4.029, 9.465, 7.185], [7.309, 6.067, 9.71], [7.75, 3.484, 11.193], [5.911, 8.432, 5.53], [9.428, 4.418, 9.074], [0.034, 5.601, 7.8], [1.332, 5.828, 2.868], [0.213, 7.53, 1.221], [9.264, 0.174, 8.594], [3.263, 3.257, 8.937], [3.004, 7.055, 1.365], [5.583, 6.341, 2.767], [1.519, 1.119, 0.367], [1.952, 5.224, 10.17], [8.716, 9.879, 2.445], [8.807, 6.924, 7.188], [4.187, 6.75, 6.688], [10.179, 9.735, 4.921], [8.955, 5.031, 5.2], [8.543, 8.598, 10.02], [10.881, 11.029, 2.054], [3.573, 3.117, 2.927], [2.205, 0.32, 2.706], [7.503, 0.699, 10.642]], "Si": [[2.579, 9.692, 6.423], [7.767, 0.697, 9.021], [7.907, 8.496, 2.406], [1.552, 7.279, 2.114]], "Ta": [[11.156, 0.09, 0.266], [8.02, 5.651, 3.781], [3.869, 4.488, 10.343], [10.043, 7.941, 11.227], [6.211, 0.926, 3.885], [6.075, 9.907, 6.837], [7.407, 4.079, 9.295], [3.13, 9.998, 3.315], [10.685, 3.991, 2.153], [9.474, 8.462, 6.331], [1.125, 6.72, 6.529], [9.316, 5.034, 7.155], [0.179, 4.824, 9.743], [3.818, 7.687, 8.478], [6.853, 7.846, 9.963], [4.793, 7.755, 1.721], [4.97, 6.925, 5.006], [5.208, 4.353, 2.813], [4.298, 10.456, 10.882], [2.09, 4.274, 3.887], [11.068, 10.981, 8.034], [0.125, 2.483, 5.453], [8.113, 1.89, 0.755], [9.697, 10.997, 3.681], [2.197, 1.934, 9.781], [2.841, 1.798, 1.723]]}}, "run_times": ["melt and quench on the learned potential PET-MAD-S 1.6 (with VASP's single points, to correct its pressure), 4 runs (96 to 103 atoms): 3,853 to 10,760 s each on 4 vCPUs (AMD EPYC, Intel Xeon).", "r²SCAN+rVV10 relaxation in VASP, 6 runs (96 to 103 atoms): 475 to 3,033 s each on 16 vCPUs (AMD EPYC, Intel Xeon).", "r²SCAN response to a field in VASP, 4 runs (96 to 103 atoms): 1,124 to 2,516 s each on 16 vCPUs (AMD EPYC).", "r²SCAN+rVV10 force constants in VASP, 4 runs (96 to 103 atoms): 420 to 982 s each on 16 vCPUs (AMD EPYC, Intel Xeon).", "r²SCAN+rVV10 elastic constants in VASP, 6 runs (96 to 103 atoms): 878 to 1,372 s each on 16 vCPUs (AMD EPYC, Intel Xeon).", "HSE06 levels in VASP, 4 runs (96 to 103 atoms): 167 to 208 s each on 16 vCPUs (AMD EPYC, Intel Xeon).", "r²SCAN optical spectrum in VASP, 4 runs (96 to 103 atoms): 701 to 1,066 s each on 16 vCPUs (AMD EPYC).", "melt and quench on the learned potential PET-MAD-S 1.6, 2 runs (99 atoms): 7,915 to 9,658 s each on 4 vCPUs (AMD EPYC)."]}